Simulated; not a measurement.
{"formula": "Cr3FeP4", "space_group": "Pm", "property": "plasma frequency and Fermi velocity", "method": {"name": "r²SCAN", "program": "The DFT code and BoltzTraP2 26.3.1", "known_error": "In our tests on 28 metals, its plasma frequencies missed the measured ones by 13% in the median and were mostly too high, most of all in the magnets Fe and FeSn, at 1.7 and 2.6 times the measured."}, "notes": ["BoltzTraP2 interpolated the bands from 511 irreducible k-points. The sums over the Fermi surface are at 300 K, without spin–orbit coupling. The plasma frequency is Drude's, unscreened. All electrons are taken to have one mean free path λ, which isn't calculated. Correlations that make electrons heavier are left out.", "These are the figures of the magnetic order that is given, and can change much with that order.", "The remaining notes are on the crystal's structure and ground state.", "r²SCAN puts the magnetic metals Cr, Fe and Co too low in energy beside many of their compounds, so one that has been made can seem unstable, most of all where that element is among its competing phases.", "r²SCAN can give a metal moments that are too large, or that the real one lacks, and can choose the wrong order."], "caution": "The crystal's structure or ground state is in some doubt; see the notes after the results.", "structure": {"cell": {"a": 5.241, "b": 3.388, "c": 5.878, "beta": 90.27}, "sites": [["Cr", "1a", 0, 0, 0], ["Cr", "1a", 0.4981, 0, 0.911], ["Cr", "1b", 0.0174, 0.5, 0.4057], ["Fe", "1b", 0.5132, 0.5, 0.4979], ["P", "1a", 0.331, 0, 0.2915], ["P", "1a", 0.7994, 0, 0.6212], ["P", "1b", 0.2044, 0.5, 0.7766], ["P", "1b", 0.6925, 0.5, 0.1362]], "relaxed_in": "r²SCAN", "starting_structure": "a calculated one from the Open Quantum Materials Database"}, "values": {"plasma_frequency_eV": 1.86, "rms_fermi_velocity_1e5_m_per_s": 2.14, "resistivity_times_mean_free_path_1e-16_ohm_m2": 36.0, "lowest_plasma_frequency_eV": 1.59, "highest_plasma_frequency_eV": 2.21, "resistivity_times_mean_free_path_along_best_axis_1e-16_ohm_m2": 27.2, "resistivity_times_mean_free_path_along_worst_axis_1e-16_ohm_m2": 49.5, "spin_polarisation_of_current_percent": 7}, "ground_state": {"method": "r²SCAN", "program": "dft", "energy_above_hull_meV_per_atom": 58, "magnetic_order": "ferrimagnetic", "kind_of_order_is_decided_in_this_method": false}, "notes_on_the_results": {"notes": ["The plasma frequency is 2.21 eV along b, 1.73 at 4° from [101] and 1.59 at 2° from [10−1], with a root mean square of 1.86.", "The resistivity times λ is 27.2 × 10⁻¹⁶ Ω m² along b, 37.9 at 5° from [101] and 49.5 along [10−1], with a harmonic mean of 36.0.", "The mean plasma frequency is 1.36 eV for the majority spin and 1.27 eV for the minority spin, which add in squares. In these sums the two spins have 0.29 and 0.09 states per eV and atom, with root-mean-square velocities of 1.80 and 2.93 × 10⁵ m/s. With one relaxation time, the current's spin polarisation is 7%, in favour of the majority spin.", "The remaining notes are on the crystal's structure and ground state.", "The magnetic order is undecided, since the lowest states are too close to rank with confidence."]}, "run_times": {"this_property": ["r²SCAN single point with band energies, 3 runs (8 atoms, 840 k-points, spin-polarised): from 22 s (bands at 200 k-points) to 34 s (bands at 511 k-points) on 16 vCPUs (AMD EPYC), summing to 85 s.", "BoltzTraP2, band interpolation and Boltzmann transport, 2 runs (8 atoms, 7 bands): 3 s (200 irreducible k-points) and 3 s (511 irreducible k-points) on 4 vCPUs (AMD EPYC).", "Together these used 23 vCPU-minutes."]}}